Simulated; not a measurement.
{"material": "Pm-3m ThTe(100) on P6₃/mmc ScTe(10-11)", "family": "joints between two conductors", "design": {"substrate": "ScTe", "film": "ThTe", "fit": 1}, "method": "One abrupt interface between two stoichiometric slabs in vacuum, at 0 K, with the film strained to the substrate. Indices are on the axes of each space group's standard setting. Each crystal was relaxed beforehand in r²SCAN+rVV10 in VASP. The learned potential PET-MAD ranked its faces and endings, and with D3 chose the arrangement, and but for magnetic metals and some other magnets set the film's thinning and inner displacements and each slab's far face, which DFT holds as they are. r²SCAN+rVV10 in our DFT code (PAW, 480 eV, dipole correction) relaxed up to 6 Å on each side of the interface, and the same atoms of each slab alone, for up to three pairs of endings. The values are those of the pair with the highest work of separation less the cost of its two cuts, which is the potential's less what the bare slabs gain in DFT.", "check_against_measurements": {"summary": "The works were compared with published values for 30 pairs. The 6 pairs of solid elements, whose values rest on estimated surface energies, were 0.27 J/m² off (root mean square), but the 24 of a metal on a carbide, nitride or boride, mostly measured as liquid drops and then raised by 28% (the median by which the solid metals' calculated surface energies exceed their liquids' measured surface tensions), were 1.3 J/m² too high on average, and their differences hardly beat predicting none (1.15 against 1.26 J/m²). The work functions of 41 faces, nearly all of elements, were 0.31 eV off, and 0.11 eV too low on average. Works between other compounds, and the distance, are unchecked. About a fifth of the library was added after this comparison: most of its magnets, ordered alloys and semimetals, every crystal of over 24 atoms, and those with Pr, Nd or a noble gas.", "properties": {"work of separation": {"bar": "missed, with an error in a change of 1.18 J/m², against a bar of 0.45 and 1.44 for predicting no change", "least_change_taken_as_resolved": "1.45 J/m²"}, "contact potential": {"bar": "missed, with an error in a change of 0.41 eV, against a bar of 0.30 and 0.82 for predicting no change", "least_change_taken_as_resolved": "0.45 eV"}}}, "warnings": ["Nothing tests how far the two crystals would react in time, or whether this interface could be grown. Other faces, endings or oxygen contents can give very different values."], "caution": "Some of these results are doubtful; see the notes after them.", "substrate": {"formula": "ScTe", "space_group": "P6_3/mmc", "lattice_lengths_A": [4.122, 4.122, 13.718], "face": "(10-11)", "cells_in_the_ending": 1, "outer_planes_before_relaxing": "Te, Sc at 0.7 Å, ScTe at 1.4 Å, Sc at 1.6 Å (the cut goes through a plane of Te₂, and leaves it partly filled, with Te)", "on_the_relaxed_bare_face": "each element's outermost atom lies at a depth of 0.0 Å for Te and 1.0 Å for Sc", "bare_work_function_eV": 3.6}, "film": {"formula": "ThTe", "space_group": "Pm-3m", "lattice_lengths_A": [3.852, 3.852, 3.852], "face": "(100)", "cells_in_the_ending": 1, "outer_planes_before_relaxing": "Th, Te at 1.9 Å", "on_the_relaxed_bare_face": "each element's outermost atom lies at a depth of 0.0 Å for Th and 1.8 Å for Te", "note": "The lattice lengths are the unstrained crystal's, and the bare levels the strained film's.", "bare_work_function_eV": 3.98}, "fit": "8 cells of ThTe(100) on 2 of ScTe(10-11), with [01-2] along [1-210], in 116.9 Å² and 112 atoms; the film is strained by +3.2% and −4.6% in the plane and +1.4% along its normal", "values": {"work_of_separation_J_per_m2": 1.96, "shortest_distance_across_A": 3.08, "contact_potential_eV": 0.38}, "standard_errors": {}, "definitions": {"work_of_separation_J_per_m2": "The energy to part the interface into two relaxed slabs, with the film still strained.", "shortest_distance_across_A": "The shortest distance between an atom of the substrate and one of the film.", "contact_potential_eV": "The film's work function less the substrate's, on the bare faces that join."}, "search": ["the learned potential PET-MAD, with D3's dispersion, relaxed 32 placings of 4 pairs of endings, and has a work of separation of 1.91 J/m² for this one", "ScTe ends, before relaxing and in one cell of its face, in Te, Sc at 0.7 Å, ScTe at 1.4 Å, Sc at 1.6 Å (the cut goes through a plane of Te₂, and leaves it partly filled, with Te)", "ThTe ends, before relaxing and in one cell of its face, in Th, Te at 1.9 Å"], "other_endings": ["in the same DFT with ScTe ending in Te₂, Sc at 1.0 Å, ScTe at 1.6 Å, Sc at 1.9 Å (the cut goes through a plane of Te₃, and leaves it partly filled, with Te₂), which ranks 0.20 J/m² behind: contact potential −0.15 eV and work of separation 1.77 J/m², with a bare work function of 4.13 eV for ScTe and Th–Te nearest across (its joined cell's furthest atom, of Te, moved 0.85 Å)", "in the same DFT with ThTe ending in Te, Th at 1.9 Å, which ranks 1.25 J/m² behind: contact potential +1.32 eV and work of separation 0.70 J/m², with a bare work function of 4.92 eV for ThTe and Te–Sc nearest across (its joined cell's furthest atom, of Sc, moved 1.29 Å; less sure, for a rearranged joined cell)"], "bonding": "shortest distance across 3.08 Å (Th–Te, the film's atom first); contacts within 1.17 times their covalent radii and 0.7 Å of both atoms' shortest: Th–Te 10.3 per nm² at 3.08–3.78 Å, Th–Sc 16.3 per nm² at 3.11–3.95 Å", "structure": {"cell_A": [[-8.244, 0.0, 0.0], [-2.061, -14.175, 0.0], [0.0, 0.0, 38.4]], "symbols": "Te Te Sc Sc Te Sc Sc Te Te Te Sc Sc Te Sc Sc Te Te Te Sc Sc Te Sc Sc Te Te Te Sc Sc Te Sc Sc Te Te Te Sc Sc Te Sc Sc Te Te Te Sc Sc Te Sc Sc Te Te Te Sc Sc Te Sc Sc Te Te Te Sc Sc Te Sc Sc Te Te Th Te Th Te Th Te Th Te Th Te Th Te Th Te Th Te Th Te Th Te Th Te Th Te Th Te Th Te Th Te Th Te Th Te Th Te Th Te Th Te Th Te Th Te Th Te Th", "substrate_atoms": 64, "positions_from_the_learned_potential_A": [[-4.12, -10.39, 6.76], [-6.19, -6.5, 7.04], [-4.13, -4.63, 8.04], [-6.18, -11.39, 8.43], [-6.18, -2.56, 8.26], [-4.12, -8.03, 8.49], [-4.12, -0.9, 9.44], [-4.12, -13.0, 9.89], [-6.18, -9.27, 10.24], [-4.12, -5.76, 10.58], [-6.18, -3.67, 11.05], [-4.12, -10.66, 11.8], [-4.12, -1.86, 12.02], [-6.18, -7.15, 12.12], [-4.12, -14.09, 12.7], [-6.18, -12.05, 13.4], [-4.12, -8.44, 13.69], [-6.18, -4.82, 13.98], [-4.12, -2.78, 14.68], [-6.17, -9.76, 15.14], [-6.19, -0.94, 15.55], [-4.13, -6.16, 15.68], [-6.2, -13.17, 16.24], [-4.15, -11.08, 16.8], [-6.27, -7.61, 17.08], [-4.13, -3.71, 17.42], [-6.36, -2.14, 18.75], [-4.13, -8.45, 18.84], [-4.2, -0.2, 19.09], [-5.67, -5.5, 19.05], [-4.23, -12.36, 19.35], [-6.14, -10.27, 20.24], [-8.24, -10.39, 6.76], [-2.06, -6.5, 7.04], [-8.25, -4.63, 8.04], [-2.06, -11.39, 8.43], [-2.06, -2.56, 8.26], [-8.25, -8.03, 8.49], [-8.25, -0.9, 9.44], [-8.25, -13.0, 9.89], [-2.06, -9.27, 10.24], [-8.25, -5.76, 10.58], [-2.06, -3.67, 11.05], [-8.24, -10.66, 11.8], [-8.25, -1.86, 12.02], [-2.06, -7.15, 12.12], [-8.24, -14.09, 12.7], [-2.06, -12.05, 13.4], [-8.24, -8.44, 13.69], [-2.06, -4.82, 13.98], [-8.24, -2.78, 14.68], [-2.07, -9.78, 15.14], [-2.06, -0.93, 15.55], [-8.24, -6.2, 15.51], [-2.06, -13.1, 16.08], [-8.22, -11.12, 16.72], [-1.98, -7.62, 17.04], [-8.2, -4.09, 17.6], [-1.86, -2.07, 18.59], [-8.22, -7.69, 19.38], [-10.28, -14.1, 18.8], [-2.43, -5.45, 18.9], [-8.26, -12.16, 19.34], [-2.02, -10.07, 19.94], [-1.01, -3.51, 31.64], [-8.35, -0.86, 29.89], [-1.0, -3.5, 27.83], [-8.29, -0.91, 25.81], [-1.1, -3.29, 23.77], [-0.31, -0.74, 21.83], [-4.36, -5.28, 31.64], [-3.45, -2.63, 29.89], [-4.35, -5.27, 27.83], [-3.49, -2.61, 25.79], [-4.27, -5.27, 23.91], [-3.8, -3.42, 21.29], [-7.71, -7.05, 31.64], [-6.8, -4.4, 29.89], [-7.7, -7.04, 27.83], [-6.84, -4.37, 25.71], [-7.92, -6.9, 23.95], [-8.25, -4.39, 20.97], [-2.81, -8.83, 31.64], [-1.91, -6.17, 29.89], [-2.8, -8.82, 27.83], [-1.96, -6.14, 25.96], [-2.75, -8.87, 24.19], [-2.42, -6.94, 21.66], [-6.16, -10.6, 31.64], [-5.26, -7.94, 29.89], [-6.15, -10.59, 27.83], [-5.33, -7.85, 25.74], [-6.16, -10.7, 24.25], [-5.76, -7.23, 21.72], [-9.51, -12.37, 31.64], [-8.61, -9.72, 29.89], [-9.5, -12.36, 27.83], [-8.58, -9.67, 26.06], [-9.46, -12.46, 23.84], [-8.41, -9.7, 22.41], [-4.61, -14.14, 31.64], [-3.71, -11.49, 29.89], [-4.61, -14.13, 27.83], [-3.65, -11.5, 25.98], [-4.5, -14.0, 24.05], [-3.75, -11.21, 22.35], [-5.9, -1.74, 31.64], [-7.06, -13.26, 29.89], [-5.9, -1.73, 27.83], [-7.07, -13.33, 25.9], [-5.84, -1.74, 23.59], [-6.8, -13.21, 22.1]], "relaxed_positions_A": [[-4.12, -10.39, 6.76], [-6.19, -6.5, 7.04], [-4.13, -4.63, 8.04], [-6.18, -11.39, 8.43], [-6.18, -2.56, 8.26], [-4.12, -8.03, 8.49], [-4.12, -0.9, 9.44], [-4.12, -13.0, 9.89], [-6.18, -9.27, 10.24], [-4.12, -5.76, 10.58], [-6.18, -3.67, 11.05], [-4.12, -10.66, 11.8], [-4.12, -1.86, 12.02], [-6.18, -7.15, 12.12], [-4.12, -14.09, 12.7], [-6.18, -12.05, 13.4], [-4.12, -8.44, 13.69], [-6.18, -4.82, 13.98], [-4.12, -2.78, 14.68], [-6.18, -9.78, 15.11], [-6.19, -0.91, 15.53], [-4.13, -6.15, 15.71], [-6.19, -13.18, 16.39], [-4.15, -11.07, 16.78], [-6.26, -7.65, 17.05], [-4.13, -3.72, 17.41], [-6.44, -1.98, 18.38], [-4.12, -8.41, 18.86], [-4.21, -0.33, 19.23], [-5.78, -5.47, 18.91], [-4.37, -12.34, 19.31], [-6.1, -10.18, 20.28], [-8.24, -10.39, 6.76], [-2.06, -6.5, 7.04], [-8.25, -4.63, 8.04], [-2.06, -11.39, 8.43], [-2.06, -2.56, 8.26], [-8.25, -8.03, 8.49], [-8.25, -0.9, 9.44], [-8.25, -13.0, 9.89], [-2.06, -9.27, 10.24], [-8.25, -5.76, 10.58], [-2.06, -3.67, 11.05], [-8.24, -10.66, 11.8], [-8.25, -1.86, 12.02], [-2.06, -7.15, 12.12], [-8.24, -14.09, 12.7], [-2.06, -12.05, 13.4], [-8.24, -8.44, 13.69], [-2.06, -4.82, 13.98], [-8.24, -2.78, 14.68], [-2.07, -9.76, 15.14], [-2.06, -0.91, 15.53], [-8.24, -6.2, 15.53], [-2.07, -13.11, 16.18], [-8.23, -11.11, 16.73], [-1.98, -7.61, 17.06], [-8.27, -4.08, 17.56], [-1.87, -1.95, 18.38], [-8.21, -7.73, 19.33], [-10.33, -13.99, 18.91], [-2.48, -5.46, 18.95], [-8.18, -12.14, 19.36], [-1.99, -10.02, 19.93], [-0.88, -3.51, 31.69], [-8.22, -0.86, 29.94], [-0.87, -3.5, 27.88], [-8.18, -0.89, 25.88], [-0.87, -3.39, 23.87], [0.02, -0.68, 21.9], [-4.22, -5.28, 31.69], [-3.32, -2.63, 29.94], [-4.22, -5.27, 27.88], [-3.32, -2.59, 25.82], [-4.19, -5.22, 23.92], [-4.32, -3.31, 21.16], [-7.57, -7.05, 31.69], [-6.67, -4.4, 29.94], [-7.57, -7.04, 27.88], [-6.68, -4.39, 25.79], [-7.69, -7.09, 24.12], [-8.16, -4.25, 20.88], [-2.68, -8.82, 31.69], [-1.78, -6.17, 29.94], [-2.67, -8.81, 27.88], [-1.81, -6.13, 25.93], [-2.66, -8.87, 24.22], [-2.34, -6.91, 21.7], [-6.03, -10.6, 31.69], [-5.13, -7.94, 29.94], [-6.02, -10.59, 27.88], [-5.14, -7.88, 25.91], [-6.04, -10.65, 24.25], [-5.72, -7.09, 21.67], [-9.38, -12.37, 31.69], [-8.48, -9.72, 29.94], [-9.37, -12.36, 27.88], [-8.46, -9.69, 26.07], [-9.37, -12.4, 24.02], [-8.4, -9.74, 22.39], [-4.48, -14.14, 31.69], [-3.58, -11.49, 29.94], [-4.47, -14.13, 27.88], [-3.55, -11.49, 26.01], [-4.37, -14.04, 24.03], [-3.64, -11.26, 22.33], [-5.77, -1.74, 31.69], [-6.93, -13.26, 29.94], [-5.76, -1.73, 27.88], [-6.92, -13.29, 25.95], [-5.72, -1.64, 23.79], [-6.79, -13.12, 22.16]], "largest_force_eV_per_A": 0.033}, "notes_on_the_results": {"warnings": ["The joined cell has rearranged, moving an atom of Sc in ScTe by 1.3 Å and an atom of Th in ThTe by 1.9 Å, and another search could end elsewhere.", "The crystals have begun to react or mix, and the values include that. These atoms have lost at least half of their shortest bonds to their own crystal, and are bonded to the other: 3 Th of ThTe (from Te to Sc)."]}, "run_times": ["structure search with the learned potential PET-MAD and D3 (112 atoms): 161 s on 16 vCPUs (AMD EPYC).", "r²SCAN+rVV10 relaxation of a slab in our DFT code, 7 runs (48 to 112 atoms): 48 to 667 s each on 16 vCPUs (AMD EPYC, Intel Xeon).", "r²SCAN+rVV10 single point of a slab in our DFT code, 7 runs (48 to 112 atoms): 46 to 361 s each on 16 vCPUs (AMD EPYC)."]}